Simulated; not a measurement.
{"formula": "AgAlS2", "space_group": "I-42d", "property": "point defect", "of": {"defect": "N on S's site"}, "method": {"name": "HSE06 supercell at one k-point, with the atoms held where r²SCAN left them after a search in PBEsol, and corrected for its size", "program": "VASP 6.6.1, with our DFT code for the band gap and the permittivities, and pydefect 0.10.1 for the correction", "known_error": "Only two deep acceptors' levels were checked, which were 0.06 and 0.13 eV deeper than measured; it binds localised holes less deeply than our study in r²SCAN, by up to 2 eV in the widest gaps."}, "notes": ["Charges from +3 to −1 were calculated, in a supercell of 48 atoms whose images lie 10.4 Å apart. There, at one mean-value k-point, away from Γ, VASP relaxed 15 defect structures with PBEsol, and then, with r²SCAN, the best at each charge that the defect held. A relaxation stops, often at its first step in the second functional, once it is predicted to gain under 4 meV more in the first or 8 meV in the second, and that gain is counted. One that runs out of steps may have up to 50 meV left. The size correction (after Kumagai and Oba) uses a static permittivity of 7.5 to 7.7 by axis.", "Only the nearest neighbours are listed, so longer bonds may be left out.", "The remaining notes are on the crystal's structure and ground state.", "r²SCAN puts Cu's and Ag's filled d levels too high, so such a compound's gap is typically 0.6 to 1.1 eV too narrow, and can close."], "caution": "Some of these results are doubtful; see the notes after them.", "values": {"host_band_gap_eV": 3.15, "stable_charges": [0, -1], "further_charges_may_be_stable": true, "transition_levels": [{"charges": "0/-1", "above_valence_band_eV": 0.71, "below_conduction_band_eV": 2.44}]}, "structure": {"cell": {"a": 5.732, "c": 10.34}, "sites": [["Ag", "4a", 0, 0, 0], ["Al", "4b", 0, 0, 0.5], ["S", "8d", 0.2953, 0.25, 0.125]], "relaxed_in": "r²SCAN", "starting_structure": "a measured one from the Crystallography Open Database"}, "ground_state": {"method": "r²SCAN", "program": "our DFT code", "energy_above_hull_meV_per_atom": 0, "magnetic_order": "none"}, "notes_on_the_results": {"notes": ["VASP then ran HSE06 on four of the defect's structures and on the perfect cell, with the atoms held. Those are the states that were stable in r²SCAN or might become so, and the hybrid hasn't tested any other charge. The valence-band top is the perfect cell's highest level, moved by r²SCAN's step from its k-point to the true top, and the gap of 3.2 eV is HSE06's by our DFT code.", "As the Fermi level rises through the gap, the defect's charge goes from 0 to −1. (0/−1) lies 0.71 eV above the valence-band top and 2.44 eV below the conduction-band bottom. No positive state was found to be stable in the gap (but no starting structure put a second hole into the first one's distortion).", "Counting from the valence-band top, the study from r²SCAN's energies, in the same gap, has (0/−1) at 0.95 eV. That study's energy at a charge of 0 isn't plain r²SCAN's, whose self-interaction tends to spread a carrier. The trapped hole's energy is taken from its orbital, as calculated in the same structure without that carrier.", "At a charge of −1, it has 2 Al at 1.80 Å and 2 Ag at 2.27 Å, where S had 2 Al at 2.26 Å and 2 Ag at 2.57 Å, and lies 0.3 Å off the site. At a charge of 0, with one unpaired electron and 47% of the atoms' spin on one N, it has 2 Al at 1.86 Å and 2 Ag at 2.24 Å, where S had 2 Al at 2.26 Å and 2 Ag at 2.57 Å, and lies 0.3 Å off the site.", "With self-interaction taken out, the study in r²SCAN traps a hole 0.95 eV from the valence-band top, at a charge of 0. Methods can differ by half an eV or more on such a carrier, even on one structure.", "HSE06 often makes so wide a gap too narrow, by a few tenths of an eV or, in the widest, by over 2 eV, so levels may lie further from one edge or both than is given, and one just inside the true gap may be missed."]}, "run_times": {"this_property": ["Our DFT code, r²SCAN single point (8 atoms, 75 k-points): 3 s on 4 vCPUs (AMD EPYC).", "Our DFT code, HSE06 single point with band energies (8 atoms, 75 k-points, bands at 2 k-points): 19 s on 16 vCPUs (AMD EPYC).", "Our DFT code, r²SCAN single point with band energies (8 atoms, 5×5×5 k-mesh, bands at 4 k-points): 4 s on 4 vCPUs (AMD EPYC).", "Our DFT code, r²SCAN DFPT Γ-point phonons, permittivity and Born charges with their ground state (8 atoms, 5×5×5 k-mesh, 5×5×5 k-mesh for the density and further k-points of its own for the field's response): 40 s on 16 vCPUs (Intel Xeon).", "pydefect, finite-size charge corrections, 23 runs: 1 to 3 s each on 4 vCPUs (AMD EPYC), summing to 48 s.", "Its runs, timed or not, include those on the perfect crystal, and the semilocal search for the defect's structures."]}}